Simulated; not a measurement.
{"formula": "K3AgPu2S6", "space_group": "C2/m", "property": "relaxed structure and formation energy", "method": {"name": "r²SCAN+rVV10", "program": "dft", "known_error": "On compounds of Pa to Cm in our tests, with or without rVV10, it missed over 50 measured formation enthalpies by 0.07 to 0.08 eV per atom and 147 volumes by 2.2% on average."}, "notes": ["A learned potential took the relaxation's first steps, and DFT finished it. No distortion of lower symmetry was looked for, except any that an order of spins or orbitals brings, so the crystal may be unstable against one.", "The values with spin–orbit coupling rest on a further run, with no atom moved and the spins started along c. All the others leave it out. With Pa to Cm we haven't tested the coupling's effect on the formation energy against measurement, and it can differ much between functionals and between programs.", "The hull is built from a list of measured and predicted phases of these elements, in the same method. Most of those were relaxed by a learned potential and then loosely by DFT, which in a few left the potential's cell as it was.", "In our tests the cohesive energies of 22 transition metals missed by 0.4 eV per atom on average, and a compound carries its elements' errors in proportion.", "In our tests the cohesive energies of Th to Cm missed by up to 1 eV per atom.", "The density takes Pu's mass number as 244.", "A label such as K1 counts that element's sites, in the structure's order.", "The formation energy is relative to bcc K, fcc Ag, distorted δ-Pu (not its usual form, antiferromagnetic in r²SCAN+rVV10, unlike the real metal) and orthorhombic S₈.", "Our list of phases has no other structure of this formula, so none was compared.", "A partly filled 5f shell has several states in r²SCAN, and a calculation can end in one that is up to 0.1 eV per atom above the lowest, with another gap and another ranking of the magnetic orders.", "The moments on plutonium are the spins alone, without the orbital moment, which opposes the spin and is usually as large or larger. The real moments on plutonium, and their order, may be quite different, or they may vanish. With five 5f electrons plutonium's real moment is about 1 μB at most, and with six it is zero, so a larger spin here doesn't mean a larger real moment.", "Plutonium has no stable isotope, so this crystal is radioactive.", "r²SCAN+rVV10 can choose the wrong magnetic order, or give one to a crystal that really has none."], "caution": "Some of these results are doubtful; see the notes after them.", "structure": {"cell": {"a": 7.006, "b": 11.98, "c": 7.57, "beta": 107.16}, "sites": [["K", "2a", 0, 0, 0], ["K", "4g", 0, 0.3432, 0], ["Ag", "2d", 0, 0.5, 0.5], ["Pu", "4h", 0, 0.1677, 0.5], ["S", "4i", 0.2188, 0, 0.7004], ["S", "8j", 0.2461, 0.3237, 0.707]], "relaxed_in": "r²SCAN+rVV10", "before_relaxation": {"source": "a calculated one from the Alexandria database", "space_group": "C2/m", "cell": {"a": 6.98, "b": 12.113, "c": 7.673, "beta": 107.45}, "sites": [["K", "2a", 0, 0, 0], ["K", "4g", 0, 0.3416, 0], ["Ag", "2d", 0, 0.5, 0.5], ["Pu", "4h", 0, 0.1672, 0.5], ["S", "4i", 0.2159, 0, 0.6982], ["S", "8j", 0.2439, 0.3231, 0.7024]]}}, "values": {"formation_energy_eV_per_atom": -1.534, "energy_above_hull_meV_per_atom": 32, "cohesive_energy_eV_per_atom": 4.18, "band_gap_eV": 0.45, "gap_is_direct": false, "least_direct_gap_eV": 0.49, "density_g_per_cm3": 4.95, "volume_Å3_per_atom": 25.3, "magnetic_order": "ferromagnetic", "kind_of_order_is_decided_in_this_method": false, "net_moment_μB_per_formula_unit": 8.0, "formation_energy_with_spin_orbit_eV_per_atom": -1.548, "band_gap_with_spin_orbit_eV": 0.42, "dimensions_of_bonding": 3, "is_polar": false, "nearest_neighbours_Å": {"Pu–S": 2.7, "Ag–S": 2.82, "K–S": 3.09}, "neighbours": {"K1": "6 S (2 at 3.09 and 4 at 3.20 Å) [KS₆ octahedron, angles 78 to 102°]", "K2": "6 S (2 at 3.12, 2 at 3.15 and 2 at 3.19 Å) [KS₆ octahedron, angles 76 to 107°]", "Ag": "6 S (2 at 2.82 and 4 at 2.88 Å) [AgS₆ octahedron, angles 84 to 96°]", "Pu": "6 S (2 at 2.70 and 4 at 2.71 Å) [PuS₆ octahedron, angles 84 to 94°]", "S1": "2 Pu at 2.71 Å, 1 Ag at 2.82 Å and 3 K (1 at 3.09 and 2 at 3.15 Å)", "S2": "2 Pu at 2.70 and 2.71 Å, 1 Ag at 2.88 Å and 3 K (1 at 3.12, 1 at 3.19 and 1 at 3.20 Å)"}, "shortest_distances_of_other_pairs_Å": {"K–K": 3.76, "Ag–Pu": 3.98}, "lowest_mixture_of_other_formulas": [{"formula": "K2PuS3", "space_group": "C2/m", "share_of_atoms": 0.5, "formation_energy_eV_per_atom": -1.732, "structure_is_from": "Alexandria"}, {"formula": "KAgPuS3", "space_group": "Cmcm", "share_of_atoms": 0.5, "formation_energy_eV_per_atom": -1.4, "structure_is_by_analogy": true}], "energy_above_that_mixture_meV_per_atom": 32}, "notes_on_the_results": {"notes": ["Through its 6 S, Ag shares edges with 6 Pu. Through its 6 S, Pu shares edges with 3 Ag and 3 Pu. That count leaves out K.", "The magnetic order is undecided, since the lowest states are too close to rank with confidence.", "The band gap is indirect, from a point near k = (0.45, 0, −0.49) to the zone-boundary point k = (0, 0, 0.5). Both edges of the gap belong to the majority spin. The least direct gap within one spin lies at a point near k = (0.41, 0, −0.43). r²SCAN puts the filled 5f levels of plutonium too high and the empty ones too low, so the real gap may be much wider than r²SCAN's. Here k is in the reciprocal axes of the conventional cell.", "Spin–orbit coupling changes the gap by at most a third, and on average narrows the direct gaps by under a third of the least one, so the bands are taken not to be inverted by it."]}, "run_times": {"relaxation_and_ground_state": ["The learned potential PET-OMat, first guess at the structure, which DFT may not use (12 atoms): 9 s on 4 vCPUs (Intel Xeon).", "r²SCAN+rVV10 single point, 4 runs (12 atoms, spin-polarised): from 80 s (40 k-points) to 4.0 min (48 k-points, light settings) on 4 vCPUs (Intel Xeon), summing to 11 min.", "r²SCAN+rVV10 single point, 16 runs (spin-polarised): from 38 s (24 atoms, 24 k-points, light settings) to 9.1 min (12 atoms, 192 k-points) on 16 vCPUs (Intel Xeon), summing to 37 min.", "r²SCAN+rVV10 single point, 2 runs (48 atoms, spin-polarised): 7.1 min (32 k-points) and 9.9 min (48 k-points) on 32 vCPUs (Intel Xeon).", "r²SCAN+rVV10 relaxation, 2 runs (spin-polarised): 4.7 min (12 atoms, 80 k-points, 6 steps) and 8.0 min (24 atoms, 96 k-points, 7 steps) on 16 vCPUs (Intel Xeon).", "r²SCAN+rVV10 relaxation, 2 runs (48 atoms, spin-polarised): 32 min (32 k-points, 2 steps) and 89 min (48 k-points, 6 steps) on 32 vCPUs (Intel Xeon).", "r²SCAN+rVV10 relaxation, with its SCF unconverged (48 atoms, 48 k-points, spin-polarised): 23 min on 16 vCPUs (Intel Xeon).", "r²SCAN+rVV10 single point with band energies, 4 runs (12 atoms, spin-polarised): from 99 s (45 k-points, bands at 17 k-points) to 6.0 min (192 k-points, bands at 34 k-points) on 16 vCPUs (Intel Xeon), summing to 18 min.", "r²SCAN+rVV10+SOC single point with band energies, 2 runs (12 atoms, 45 k-points): 2.6 min (bands at 17 k-points) and 7.9 min (with a search for the band edges over many further k-points) on 16 vCPUs (Intel Xeon).", "Together these used 102 vCPU-hours."]}}